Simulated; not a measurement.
{"formula": "Zn2SiO4", "space_group": "I-42d", "property": "large polarons", "method": {"name": "r²SCAN, by Fröhlich's model and Feynman's solution of it, from the band masses, the Born charges and the vibrations at Γ", "program": "dft", "known_error": "In our tests on six simple semiconductors and halides, the electrons' coupling lay within 20% of the value that follows from measurements in five (listed by Devreese, arXiv:cond-mat/0004497) and was half of it in CuCl (whose measured phonon we took from memory), and holes, edges of d or f bands and compounds of Pb, Bi or Po weren't tested."}, "notes": ["Masses are in electron masses, at the polar phonons' energy from each band edge, and α is the Fröhlich coupling. The model leaves out short-range forces, which can trap a carrier whatever its α.", "Here k is in the reciprocal vectors of the cell that is given.", "The remaining notes are on the crystal's structure and ground state.", "The measured crystal that matches it was made under high pressure, and may be only metastable at normal pressure.", "A real form can lie above another if it is made at high pressure or temperature. DFT can also misrank two forms, as r²SCAN puts rutile above anatase, and hcp Co above bcc.", "The gap in r²SCAN is typically 20 to 30% too narrow, by our tests."], "caution": "The crystal's structure or ground state is in some doubt; see the notes after the results.", "structure": {"cell": {"a": 7.013, "c": 6.442}, "sites": [["Zn", "8d", 0.3438, 0.25, 0.125], ["Si", "4a", 0, 0, 0], ["O", "16e", 0.0151, 0.693, 0.3921]], "relaxed_in": "r²SCAN", "starting_structure": "a measured one from the Crystallography Open Database"}, "values": {"electron_frohlich_coupling": 1.97, "electron_polaron_binding_meV": 113, "electron_polaron_mass_m_e": 0.53, "hole_frohlich_coupling": 7.11, "hole_polaron_binding_meV": null, "hole_polaron_mass_m_e": null, "mean_longitudinal_polar_phonon_meV": 56}, "ground_state": {"method": "r²SCAN", "program": "dft", "energy_above_hull_meV_per_atom": 15, "magnetic_order": "none"}, "notes_on_the_results": {"notes": ["ε∞ is 3.22 and ε₀ is 8.93, and 1/ε∞ − 1/ε₀, as a mean over directions, is 0.199. The longitudinal polar modes that screen most lie between 23 and 123 meV. One mean stands for them only roughly.", "Electrons, at Γ: the conductivity mass is 0.36, and α uses ⟨√m⟩² = 0.36. Summed over the polar modes, α is 1.97, and with a mean phonon of 56 meV the length √(ħ/2mω) is 13.8 Å. The polaron is bound by 113 meV, and its mass is 0.53.", "Holes, at a point near k = (0.43, 0, 0.31): the conductivity mass is 5.0, and α uses ⟨√m⟩² = 4.7. Summed over the polar modes, α is 7.11, and with a mean phonon of 56 meV the length √(ħ/2mω) is 3.8 Å. The polaron is bound by 464 meV, and its mass is 120. With the band's anisotropy, the coupling adds to the polaron's mass, to first order, as α = 9.03 would in a round band. By direction and band, the masses run from about 1.7 to 14 or more, so one mass stands for them only roughly. The polaron's binding and mass count as no value, since so strongly coupled a carrier may well trap itself and hop, which a large polaron's model doesn't describe.", "Each band within 0.12 eV of an edge is calculated out to 0.4 Å⁻¹ from it, and interpolated smoothly between the calculated directions. The conductivity mass is from the carriers' mean squared speed in those bands, by Boltzmann's weights. Their kT is set to two fifths of the phonons' energy, so that a parabolic band's current would be carried at that energy.", "For the coupling and the range of masses, a band is taken as a parabola in each direction, which understates α and the polaron's mass where it flattens further out. Where it doesn't reach the phonons' energy, the parabola is fitted where it comes nearest to that, and is rough. In the coupling, a split-off band counts by its Boltzmann factor at 300 K, or is left out if it's over 0.04 eV away and flat in some direction. A polaron's mass is the conductivity mass times the factor that Feynman's whole solution gives for the ellipsoid that best fits its band.", "The remaining notes are on the crystal's structure and ground state.", "The crystal lies 15 meV per atom above another structure of this formula, a measured one (COD 9007627) in space group R-3."]}, "run_times": {"this_property": ["r²SCAN DFPT Γ-point phonons, permittivity and Born charges with their ground state (14 atoms, 4×4×4 k-mesh, 4×4×4 k-mesh for the field's response in a reduced basis): 22 min on 4 vCPUs (AMD EPYC 7R43).", "r²SCAN single point with band energies, 2 runs (14 atoms, 4×4×4 k-mesh): 4 s (bands at 1 k-point) and 12 s (bands at 49 k-points) on 4 vCPUs (AMD EPYC).", "r²SCAN single point with band energies (14 atoms, 4×4×4 k-mesh, bands at 197 k-points): 18 s on 16 vCPUs (AMD EPYC).", "Together these used 95 vCPU-minutes."]}}